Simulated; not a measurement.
{"film": "amorphous In–Zn oxide (In:Zn = 1:2)", "defect": "one H in an oxygen vacancy", "method": "Plane-wave PAW DFT in VASP 6.6.1, with the potentials In_d, Ga_d_GW, Zn, O and H, at 450 eV, in a periodic amorphous cell of about 72 metal atoms, made self-consistent at the one k-point (¼, ¼, ¼). Each run begins with a rough one in PBEsol, which in a charged cell gives a BRMIX warning, as it starts from neutral atoms. Every run is a single point at a structure that r²SCAN relaxed in our DFT code, in a cell that a learned potential had quenched. A defect's structure is a minimum from a search about one site. It needn't be the lowest there, nor its charge the stable one. The cell has one defect for about 100 O, and a uniform background cancels any charge. Its O are matched to the perfect film's by the least movement, which also names any vacant site, and a distance from the defect is from the nearest of that site and its H. r²SCAN and LAK are meta-GGAs, and HSE06 is a screened hybrid. A shift is a core electron's binding energy, as XPS sees it, less its element's mean in the perfect cell. An initial-state shift has no hole, and is that of the depth of r²SCAN's 1s level, for the metals too. A shift with the hole comes from the cost in total energy of taking an electron from one atom's O 1s, In 3d, Ga 2p or Zn 2p shell and out of the cell, while the valence electrons relax, without spin, and the atoms and the other core electrons are held. That cost less the 1s level's depth is set against its mean over eight O, or two atoms of that metal, drawn at random from the perfect cell, and the difference is added to the initial-state shift. A defect's cell is aligned with the perfect one on the levels of the half of the atoms that lie furthest from the defect. The atoms described are any hydroxyl's O, the nearest metal to any H on metal and, where electrons are trapped, the nearby metal or pair of metals whose spheres gain most s electrons in r²SCAN. Beside an H, those must also match the metals that hold the electrons in our DFT code. If that leaves no O or no metal, the most changed one is added, which is that within 4 Å whose 1s level the defect moves most, up or down. In, Ga and Zn count as bonded to O within 2.65, 2.35 and 2.5 Å, and to H within 2.45, 2.2 and 2.25, and H to O within 1.3.", "film's_making": "The film is modelled by 7 cubic, periodic and stoichiometric cells of 156 atoms, with no surface and no hydrogen of their own. A learned potential cooled each from a melt, at 10 K/ps from 1,900 to 700 K, at no pressure. 1 more of this film's cells was dropped for beginning to crystallise. r²SCAN relaxed the cells to zero pressure, though a cube keeps a shear stress of about 1 GPa, and aged them: it put a vacancy (neutral, and +2) or a proton at each O, or a hydride beside each metal atom, relaxed, undid that and relaxed again, and kept any form that was over 0.04 eV lower with no O–O or metal–metal bond. A wider search can still find lower ones. A sputtered or ALD film isn't made so, and its structure may differ.", "known_errors": "An initial-state shift can have the wrong sign beside a defect: in our first 450 or so defects, r²SCAN's hole added 0.4 to 1.0 eV at a hydroxyl, and took 0.3 to 1.0 eV from a metal with trapped electrons, 0.2 ± 0.1 from a hydride's metal and 0.1 ± 0.2 from an O beside a vacancy. Beside a charged defect that was alone, with no free carriers, the shifts would be roughly 0.2 eV higher for each positive charge and lower for each negative one, which can be 100% of them, and that isn't added. The few drawn atoms leave the zero of the shifts with a hole unsure by about 0.04 eV, or 8% of a shift of 0.5 eV. In five defects' cells, a cutoff of 600 eV or four k-points moved r²SCAN's shifts by at most 0.01 eV, or 2% of their mean size. Between gases, such shifts were within about 5% of those of PySCF with all electrons, though each metal had only two or three gases. No larger cell was tried, and no second code has repeated a film.", "lab_check": "Against hydroxyls' measured O 1s shifts in eight crystalline hydroxides and oxyhydroxides, r²SCAN's were 14% (0.16 eV) off on average, mostly too small, which passes our bar of 25%. LAK's and HSE06's were 12% off. In amorphous InGaZnO₄, ZnGa₂O₄ and ZnAl₂O₄, seven separations of O 1s from a metal's line, less the same in that metal's own oxide, were 92% (0.23 eV) off in r²SCAN, which misses that bar, though the sources themselves scatter by 0.1 to 0.3 eV. The shifts of metal–metal bonds in GaSe and InSe had the right sign and were 33% too small, but are too few for a test. No shift at a vacancy or a hydride was checked.", "series": "XPS shifts: single H atoms in oxygen vacancies in amorphous In–Zn oxide (In:Zn = 1:2)", "cell": {"name": "cell 6, site 146", "atoms_with_no_defect": "In24 Zn48 O84", "side_Å": 12.61, "film's_density_g/cm³": 6.17}, "charge": "+1", "hydrogen_is": "H on metal", "metals_about_the_vacant_site_in_the_perfect_film": "In2Zn2", "atoms_within_4_Å_of_the_defect_or_described_below,_by_their_numbers_in_this_cell,_xyz_in_Å": "the vacant site: -0.21 -0.16 0.51; H 155: 0.00 0.00 0.00; Zn 60: -1.39 0.21 -0.92; In 19: 1.09 1.62 -0.16; Zn 31: 0.50 -2.32 1.69; O 128: -2.74 0.74 0.41; In 4: -2.39 -0.36 2.17; Zn 71: 0.00 -2.39 -1.66; O 115: -1.77 -1.62 -1.68; O 86: 1.63 1.24 -2.13; O 136: 1.51 -1.02 2.76; O 92: -1.48 -2.21 2.27; O 93: -0.61 2.92 -0.14; O 103: 0.04 -3.26 0.08; O 75: 3.02 0.72 0.55; O 143: 1.31 2.35 1.80; O 111: -1.15 0.72 3.48; O 81: -1.66 0.84 -2.74; In 14: 1.00 0.84 3.48; O 138: 1.95 -2.07 -1.91; Zn 55: 3.12 -0.87 1.59; Zn 24: 2.83 -0.31 -2.35; In 15: -2.60 2.98 0.78", "atoms": [{"line": "O 1s of atom 92", "is": "the most changed O within 4 Å", "neighbours_(and_how_many_O_each_metal_has)": "Zn at 1.99 Å (5 O), Zn at 2.05 Å (4 O), In at 2.06 Å (4 O), Zn at 2.07 Å (5 O)", "from_the_defect_Å": 2.98, "in_the_perfect_film": "Zn at 1.98 Å (5 O), Zn at 2.04 Å (4 O), In at 2.07 Å (5 O), Zn at 2.08 Å (4 O)", "moved_from_there_Å": 0.03, "initial-state_shift_in_r²SCAN_eV": 0.14, "of_which_the_change_from_the_perfect_film_eV": 0.31, "shift_with_the_hole_eV": {"r²SCAN": 0.16, "LAK": 0.16, "HSE06": 0.15}}, {"line": "Zn 2p of atom 60", "is": "the nearest metal to an H on metal", "neighbours": "O at 1.94, 1.97 and 2.02 Å; H at 1.68 Å; nearest metal Zn at 2.94 Å", "from_the_defect_Å": 1.68, "in_the_perfect_film": "O at 1.94, 1.95, 1.99 and 2.02 Å; nearest metal Zn at 2.94 Å", "moved_from_there_Å": 0.14, "initial-state_shift_in_r²SCAN_eV": 0.77, "of_which_the_change_from_the_perfect_film_eV": 0.66, "shift_with_the_hole_eV": {"r²SCAN": 0.49, "LAK": 0.46, "HSE06": 0.49}}], "other_atoms_within_4_Å": {"columns": "the atom (and its neighbours), its distance from the defect in Å, its initial-state shift in r²SCAN, and the change in that from the perfect film, in eV", "rows": ["In 19 (4 O and 1 H, was 5 O) 1.96 0.35 0.47", "Zn 31 (5 O, was 4 O) 2.56 0.06 0.29", "O 128 (In2Zn2) 2.68 0.62 0.30", "In 4 (4 O, was 5 O) 2.75 0.30 0.16", "Zn 71 (4 O) 2.91 0.05 0.05", "O 115 (Zn4) 2.93 0.34 0.09", "O 86 (InZn2) 2.96 0.00 0.01", "O 136 (InZn3) 2.97 0.24 0.26", "O 93 (In3) 2.98 -0.39 0.09", "O 103 (InZn3) 3.13 -0.17 0.17", "O 75 (InZn3) 3.16 0.15 0.09", "O 143 (In3Zn) 3.21 0.10 0.11", "O 111 (In3) 3.24 -0.13 0.02", "O 81 (InZn3) 3.31 0.04 0.03", "In 14 (6 O) 3.36 -0.20 0.06", "O 138 (InZn3) 3.42 0.29 0.04", "Zn 55 (4 O) 3.58 0.09 0.11", "Zn 24 (4 O) 3.70 -0.04 -0.02", "In 15 (6 O) 3.96 0.03 0.06"]}, "initial-state_shifts_in_r²SCAN_of_the_cell's_83_O": {"mean_change_from_the_perfect_film_of_the_12_within_4_Å_eV": 0.13, "greatest_eV": {"here": 0.62, "at_the_same_sites_in_the_perfect_film": 0.61}, "number_over_+0.8_eV": {"here": 0, "at_the_same_sites_in_the_perfect_film": 0}}, "rough_addition_to_the_shifts_beside_the_defect_if_it_were_alone,_with_no_background_or_free_carriers,_as_a_point_charge_in_the_film's_calculated_static_permittivity_eV": 0.19, "mean_seconds_for_one_hole_on_16_vCPUs,_with_the_last_two_starting_from_r²SCAN's_orbitals": {"the start in PBEsol": 196, "r²SCAN": 378, "LAK": 536, "HSE06": 1862}, "run_times": ["r²SCAN ground state, with core levels and field gradients, in VASP, 2 runs (156 atoms): 397 to 533 s each on 16 vCPUs (AMD EPYC, Intel Xeon).", "single points with a core hole in r²SCAN, then LAK, then HSE06, in VASP, 2 runs (156 atoms): 2,760 to 3,191 s each on 16 vCPUs (Intel Xeon).", "LAK ground state, with core levels and field gradients, in VASP (156 atoms): 602 s on 16 vCPUs (AMD EPYC).", "HSE06 ground state, with core levels and field gradients, in VASP (156 atoms): 2,277 s on 16 vCPUs (Intel Xeon)."]}